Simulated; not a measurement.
{"formula": "Cu2Al", "space_group": "P-3m1", "property": "orbital make-up of the electronic states", "method": {"name": "r²SCAN, with Löwdin's projections of the states", "program": "our DFT code", "known_error": "In our tests on 61 crystals, our DFT code and VASP agreed within 0.05 eV on a centre and 1 point on a share nine times in ten, but another choice of orbitals often changes a share by 10 to 60% of itself, and typically moves a centre by 0.1 eV, or by 0.3 for an early metal's d and 0.7 for a metal's p."}, "notes": ["Our DFT code projects the states on free atoms' orbitals, made orthogonal by Löwdin's method, and our own script averages over energy, so counts and shares are approximate.", "A shell's centre is the mean energy of the middle 80% of its filled states, over all its element's atoms, and its marks are the means around their 10% and 90% points. Its count includes its share of the bonds, so a formally empty shell has one too.", "Energies are from the Fermi level, and states are counted down to −12 eV, or −17 for Al 3p. A shell may have gaps between its marks, so its centre is a mean and needn't be a level. Weight in a distant band can pull a mark far out, and the centre too.", "Densities of states are of both spins, and are converged to about 5%, except beside narrow peaks and in dips. Those at the Fermi level are averaged over about 0.1 eV, so beside a steep edge they take in its tail.", "The rest of the states lies in shells that aren't named, such as most elements' outer s, or in no orbital, as between the atoms. Most metals' empty p shells aren't projected on, so their neighbours' counts and shares take in part of that weight."], "caution": "The crystal's structure or ground state is in some doubt; see the notes after the results.", "structure": {"cell": {"a": 4.111, "c": 5.055}, "sites": [["Cu", "1a", 0, 0, 0], ["Cu", "1b", 0, 0, 0.5], ["Cu", "2d", "1/3", "2/3", 0.1772], ["Al", "2d", "1/3", "2/3", 0.6827]], "relaxed_in": "r²SCAN", "starting_structure": "a calculated one from the Alexandria database"}, "values": {"filled_shells": {"Cu 3d": {"electrons_per_atom": 9.7, "centre_eV": -3.79, "lower_mark_eV": -5.1, "upper_mark_eV": -2.6}, "Al 3p": {"electrons_per_atom": 2.8, "centre_eV": -4.25, "lower_mark_eV": -8.2, "upper_mark_eV": -0.8}}, "states_at_the_fermi_level_per_eV_per_atom": 0.23, "mean_states_per_eV_per_atom_in_ranges_from_the_fermi_level": {"−1.5 to 0 eV": 0.29, "−0.3 to 0 eV": 0.22, "0 to 0.3 eV": 0.21, "0 to 1.5 eV": 0.17}, "shares_at_the_fermi_level_percent": {"Al 3p": 48, "Cu 3d": 22, "the rest": 31}, "states_at_the_fermi_level_per_eV_per_atom_of_its_element": {"Cu 3d": 0.073, "Al 3p": 0.32}}, "ground_state": {"method": "r²SCAN", "program": "our DFT code", "energy_above_hull_meV_per_atom": 18, "magnetic_order": "none"}, "notes_on_the_results": {"notes": ["Within 1.5 eV of the Fermi level the density of states, per eV and atom and averaged over about 0.1 eV, is highest (0.41) at the lower end of that range. Within 1.5 eV of the Fermi level it is lowest (0.14) at +1.20 eV.", "The remaining notes are on the crystal's structure and ground state.", "The crystal's relaxation began in space group C2/m with 6 atoms in the primitive cell, and ended within 0.03 Å of the higher symmetry of space group P-3m1.", "Another structure of this formula, one built by analogy with a form of Ag₂Al, in space group Cmcm, lies 10 meV per atom below the crystal."]}, "run_times": {"this_property": ["Our DFT code, r²SCAN single point with density of states (6 atoms, 700 k-points, 4,212-point k-mesh for the density of states): 17 s on 16 vCPUs (Intel Xeon)."]}}